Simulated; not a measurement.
{"formula": "LaB6", "space_group": "Pm-3m", "property": "phonon-limited electrical resistivity", "method": {"name": "Harmonic phonons and their coupling to the electrons by linear response in r²SCAN, without spin–orbit coupling, and then the Boltzmann equation, whose result our own script scales to the converged plasma energy", "program": "dft", "known_error": "In our tests it gave 0.35 to 1.6 times the measured resistivities of 37 compounds, and typically 0.85 times."}, "notes": ["The mesh of phonons stands for a supercell 12 Å wide. The electrons' smearing of 0.4 eV, with which the phonons were calculated, can hide a weak charge-density wave. For the sums over the Fermi surface, the phonons and their coupling were interpolated onto a much denser mesh.", "The wire is a square one along an edge of the cubic cell, whose walls scatter every electron diffusely. Wires in other directions may differ: in our two tests on cubic metals, they gave up to 7% more in NiAl, and about twice as much in ReO₃.", "In our tests on 20 superconductors, λ in r²SCAN was typically 1.5 times the value inferred from experiment."], "caution": "Some of these results are doubtful; see the notes after them.", "values": {"resistivity_300K_microohm_cm": 7.1, "resistivity_rise_300K_percent_per_K": 0.45, "resistivity_77K_microohm_cm": 0.99, "resistivity_of_8nm_wire_along_best_of_three_axes_300K_microohm_cm": 30, "current_weighted_mean_free_path_300K_nm": 24, "drude_lifetime_300K_fs": 22, "electronic_thermal_conductivity_by_wiedemann_franz_300K_W_per_m_K": 100, "plasma_energy_eV": 5.5, "root_mean_square_fermi_speed_1e6_m_per_s": 1.02, "states_of_both_spins_at_fermi_level_per_eV_per_atom": 0.11, "electron_phonon_coupling_lambda": 0.23, "transport_electron_phonon_coupling": 0.24, "phonon_energy_below_which_half_of_the_transport_coupling_lies_meV": 14, "phonon_energy_below_which_half_of_the_resistivity_at_77K_lies_meV": 13}, "measured": ["The measured resistivity is 8.9 μΩ cm, at 300 K, by the four-point method, on a single crystal (Tanaka, thesis, 1981).", "A measured resistivity includes scattering by defects, and in a magnet by spins.", "Measured: electron–phonon coupling constant 0.33 (by McMillan's formula, from superconducting transition temperature).", "Measured: plasma energy 4.2 eV (single crystal, conduction electrons, free-electron part of permittivity zero, Kramers-Kronig of reflectivity).", "Measured: plasma energy 4.3 eV (single crystal, unscreened, interband contribution separated, reflectivity).", "Measured: plasma energy 4.3 eV.", "Measured: resistivity 15 μΩ cm (CaB6 type).", "Measured: resistivity 15 μΩ cm (simple cubic, CsCl-type, 293 K).", "Measured: resistivity 15 μΩ cm (300 K)."], "structure": {"cell": {"a": 4.153}, "sites": [["La", "1a", 0, 0, 0], ["B", "6f", 0.2, 0.5, 0.5]], "relaxed_in": "r²SCAN", "starting_structure": "a measured one from the Crystallography Open Database"}, "ground_state": {"method": "r²SCAN", "program": "dft", "energy_above_hull_meV_per_atom": 0, "magnetic_order": "none"}, "notes_on_the_results": {"notes": ["In μΩ cm, the resistivity is 1207 times the transport coupling, λ_tr, over the square of the plasma energy in eV, times 0.76 for how fully 300 K excites the phonons, and times 0.98 for the rest: the current favours the states that scatter least, and the bands change within kT of the Fermi level. The rise with temperature and the value at 77 K are by Ziman's formula, which at 77 K lay 10 to 80% above the full Boltzmann equation in our tests.", "The mean free path isn't scaled to the converged plasma energy, and its convergence with the mesh for the Fermi surface wasn't checked. With an eighth of the points on the mesh for the Fermi surface, the resistivity comes out 2% higher, and the wire's differs by 12%. The full mesh's density of states is within 3% of the converged one. The phonons' own mesh wasn't refined. The phonons were calculated directly at none of the wavevectors that would double the primitive cell, so an instability there could be missed."]}, "run_times": {"this_property": ["r²SCAN single point, 2 runs (7 atoms): 5 s (128 k-points) and 5 s (1,372 k-points) on 4 vCPUs (AMD EPYC).", "r²SCAN relaxation (7 atoms, 9×9×9 k-mesh, 4 steps): 7 s on 4 vCPUs (AMD EPYC).", "r²SCAN DFPT electron–phonon coupling with its ground state, Boltzmann resistivity and Eliashberg equations (7 atoms, 9×9×9 k-mesh, 3×3×3 q-mesh, 24×24×24 fine k- and q-mesh): 13 min on 16 vCPUs (AMD EPYC).", "Together these used 3.5 vCPU-hours."]}}